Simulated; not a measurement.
{"formula": "Ga2O3", "crystal": "β-Ga2O3", "space_group": "C2/m", "property": "how much a point defect lowers the lattice thermal conductivity", "of": {"defect": "Gd on Ga's site", "site": "4i (0.3412, 0, 0.1853)", "charge": 0, "unpaired_electrons": 0, "guest's_distance_from_that_site_in_r²SCAN_Å": 0.21, "masses_amu": {"Gd": 157.2, "Ga": 69.7}, "1e20_per_cm3_as_percent_of_the_atoms": 0.11}, "series": ["Defects on Ga's site in β-Ga2O3, at a charge of 0, as scatterers of heat", "Gd on Ga's site in β-Ga2O3, at each charge, as a scatterer of heat", "Gd on Ga's site in different crystals, at a charge of 0, as a scatterer of heat"], "method": {"programs": "VASP 6.6.1 for the forces, phono3py 4.13 for three-phonon scattering and the Boltzmann equation, FourPhonon 1.3 for four-phonon scattering, and our own scripts for the sum over the three lowest branches, isotope scattering (by Tamura's formula), relaxations, force constants and T-matrix", "steps": ["The defect's spin and starting structure were taken from a separate search of ours in VASP, among several structures.", "It was relaxed in r²SCAN in supercells of 90 and 160 sites, and from r²SCAN's structure in HSE06 and in PBEsol in 90, each at that method's own lattice constants. Its distances and stretching constants are given for the large supercell in r²SCAN, and for the small one in the other two.", "In each of those, force constants were calculated for the guest and its first neighbours, and for any far-moved or spin-bearing atoms and their neighbours, by moves of ±0.02 Å, with symmetry used for equivalent atoms. In r²SCAN's small supercell that was done for the nearest 17 atoms, out to about the second neighbours, and every method takes the outer ones' part from there. HSE06 and PBEsol take the change from the small supercell to the large one from r²SCAN. Further out, to about 9 Å, the change in the force constants comes from the defect's strain and the pure crystal's third-order constants.", "Each phonon's rate of scattering is the T-matrix's, which holds to all orders for one defect in an endless crystal (after Mingo and others, 2010). It's averaged over the defect's orientations, multiplied by the concentration, and added to the phonon's other rates. A rate that is given for a frequency is a weighted mean over the phonons within about 12% of it, each scaled to it as the fourth power (or within about 20% and as the square, for the pure crystal's). So near a sharp resonance it can be far from the rate at that very frequency. Mass and bonds interfere, so their separate parts don't add up to the whole. A resonance here is a frequency at which one scattering channel's phase shift rises through an odd multiple of π/2, where that channel scatters as strongly as it can. It may be sharp or very broad, and is counted only if the shift goes on by at least 0.1π before it falls back. The shifts are found with the crystal's spectrum smoothed over about 0.2% of its highest frequency, so a resonance that needs a sharper feature of that spectrum, such as a flat band's edge, isn't counted. In 200 tests on coarser grids of frequencies and wavevectors, 96% gave the same result within 3%. In the others the lowest resonance moved by up to 60%, or was found on only one grid.", "The pure crystal was relaxed in each method, at 0 K and with no thermal expansion. HSE06's was relaxed in r²SCAN with the hybrid's change in the forces and stress added, as found in a supercell of 90 atoms.", "Its harmonic force constants come from moving each atom by ±0.02 Å, in r²SCAN in a supercell of 160 atoms. HSE06's and PBEsol's are those, plus the method's own difference from r²SCAN in 90 atoms. Each supercell has one k-point, away from Γ, and a cutoff of 420 eV. The dipoles' long-range part has VASP's Born charges in PBEsol, and the electronic permittivity in r²SCAN from our DFT code. It's multiplied by 1.05 in HSE06 and 0.91 in PBEsol, as fitted to their distant force constants.", "Its third- and fourth-order constants were fitted to the forces in small, randomly shaken supercells, in r²SCAN and in PBEsol. HSE06 has no fit of its own. It takes r²SCAN's, with the third order multiplied by 0.99, the ratio of the two methods' cubic forces in one shaken supercell.", "The conductivity is the lattice's alone, with three-phonon, four-phonon and natural isotope scattering, and is a mean over directions unless one is named. Relaxation times were summed over a mesh of 2,990 wavevectors, except in the three lowest branches, which our own script summed over 6,000 distinct ones that crowd towards Γ. There the three- and four-phonon rates are interpolated, with the three-phonon ones near Γ calculated on meshes two and four times as fine. For longer waves than were calculated, both are taken to fall as the square of the frequency. What the full solution of the Boltzmann equation adds to the relaxation times' result was taken from a mesh of 126 wavevectors, and the tunnelling between branches was added."], "known_error": "This method missed our pass mark against measurements at 300 K. For 11 impurities that give few free carriers, r²SCAN's added thermal resistivity is typically off by a factor of 1.6, either way, where the mark was 1.5. The worst three are off by 2.5 to 3, and the conductivity itself typically by 22%. Of 21 pairs of their samples that differ clearly, 15 are in the right order. A twelfth impurity gave no result. No oxide is in that check. The change in the force constants is cut off beyond the nearest atoms, in every method alike. Against r²SCAN's own forces for a frozen sound wave, on ten dopants, that put the bonds' part of the scattering off by about 10% in the middle of the acoustic band, and by a typical factor of 1.5 (2.7 at worst) at the lowest frequencies tested, either way. Against published calculations of 12 defects, r²SCAN's added resistivity is within 40% for nine. For three shallow dopants it's about two to four times smaller than theirs, which we haven't explained."}, "results": {"r²SCAN": {"mean_conductivity_at_300_K_W_per_m_K": {"pure": 19.0, "1e17 per cm³": 19.0, "1e18 per cm³": 18.9, "1e19 per cm³": 17.9, "1e20 per cm³": 13.8, "1e21 per cm³": 7.53}, "defects_per_cm3_that_lower_it_by": {"a tenth": 1.9e+19, "half": 4.7e+20}, "with_1e20_defects_per_cm3": {"fall_at_300_K_percent": 27, "added_thermal_resistivity_at_300_K_m_K_per_kW": 20, "conductivity_at_300_K_with_part_of_the_scattering_W_per_m_K": {"the change of mass alone": 17.0, "the change of the bonds alone": 15.3}, "other_conductivities_W_per_m_K": {"along a, at 300 K": {"pure": 14.1, "with_defects": 10.3}, "along b, at 300 K": {"pure": 24.5, "with_defects": 18.1}, "across a and b, at 300 K": {"pure": 18.6, "with_defects": 13.1}, "at 200 K": {"pure": 32.5, "with_defects": 20.5}, "at 400 K": {"pure": 13.6, "with_defects": 10.6}, "at 600 K": {"pure": 8.71, "with_defects": 7.34}, "with boundaries that limit free paths to 20 nm, at 300 K": {"pure": 6.17, "with_defects": 5.22}, "with boundaries that limit free paths to 100 nm, at 300 K": {"pure": 10.2, "with_defects": 7.64}, "with boundaries that limit free paths to 1000 nm, at 300 K": {"pure": 15.0, "with_defects": 10.4}}, "below_which_half_of_the_heat_is_carried_by_relaxation_times_at_300_K": {"frequency_THz": {"pure": 2.3}, "free_path_nm": {"pure": 79}}, "mean_scattering_rates_of_phonons_at_300_K_per_ns": {"1 THz": {"by_the_defects": 0.91, "by_their_mass_alone": 0.14, "by_their_bonds_alone": 0.44, "in_the_pure_crystal": 16}, "1.5 THz": {"by_the_defects": 15, "by_their_mass_alone": 0.91, "by_their_bonds_alone": 3.2, "in_the_pure_crystal": 36}, "2 THz": {"by_the_defects": 140, "by_their_mass_alone": 4.6, "by_their_bonds_alone": 24, "in_the_pure_crystal": 63}, "3 THz": {"by_the_defects": 110, "by_their_mass_alone": 50, "by_their_bonds_alone": 73, "in_the_pure_crystal": 130}, "4 THz": {"by_the_defects": 67, "by_their_mass_alone": 48, "by_their_bonds_alone": 72, "in_the_pure_crystal": 210}, "6 THz": {"by_the_defects": 65, "by_their_mass_alone": 23, "by_their_bonds_alone": 54, "in_the_pure_crystal": 320}}}, "lowest_resonance": {"frequency_THz": 1.9}, "the_guest's_neighbours": [{"to": "3 O", "distance_Å": 2.17, "stretching_constant_eV_per_Å2": 9.3}, {"to": "1 O", "distance_Å": 2.29, "stretching_constant_eV_per_Å2": 4.8}, {"to": "2 O", "distance_Å": 2.34, "stretching_constant_eV_per_Å2": 3.4}], "Ga's_neighbours_in_the_pure_crystal": [{"to": "3 O", "distance_Å": 1.95, "stretching_constant_eV_per_Å2": 6.1}, {"to": "1 O", "distance_Å": 2.01, "stretching_constant_eV_per_Å2": 3.3}, {"to": "2 O", "distance_Å": 2.08, "stretching_constant_eV_per_Å2": 1.2}], "principal_stiffnesses_against_moving_that_atom_alone_eV_per_Å2": {"Gd": [14.4, 19.9, 24.2], "Ga in the pure crystal": [13.7, 18.4, 19.8]}}, "HSE06": {"mean_conductivity_at_300_K_W_per_m_K": {"pure": 16.4, "1e17 per cm³": 16.4, "1e18 per cm³": 16.3, "1e19 per cm³": 15.6, "1e20 per cm³": 12.6, "1e21 per cm³": 7.28}, "defects_per_cm3_that_lower_it_by": {"a tenth": 2.5e+19, "half": 6.6e+20}, "with_1e20_defects_per_cm3": {"fall_at_300_K_percent": 23, "added_thermal_resistivity_at_300_K_m_K_per_kW": 19, "conductivity_at_300_K_with_part_of_the_scattering_W_per_m_K": {"the change of mass alone": 14.8, "the change of the bonds alone": 13.9}, "other_conductivities_W_per_m_K": {"along a, at 300 K": {"pure": 12.1, "with_defects": 9.37}, "along b, at 300 K": {"pure": 20.9, "with_defects": 16.3}, "across a and b, at 300 K": {"pure": 16.3, "with_defects": 12.1}, "at 200 K": {"pure": 27.7, "with_defects": 18.8}, "at 400 K": {"pure": 11.8, "with_defects": 9.61}, "at 600 K": {"pure": 7.61, "with_defects": 6.64}, "with boundaries that limit free paths to 20 nm, at 300 K": {"pure": 5.65, "with_defects": 4.89}, "with boundaries that limit free paths to 100 nm, at 300 K": {"pure": 9.04, "with_defects": 7.08}, "with boundaries that limit free paths to 1000 nm, at 300 K": {"pure": 13.1, "with_defects": 9.65}}, "below_which_half_of_the_heat_is_carried_by_relaxation_times_at_300_K": {"frequency_THz": {"pure": 2.2}, "free_path_nm": {"pure": 74}}, "mean_scattering_rates_of_phonons_at_300_K_per_ns": {"1 THz": {"by_the_defects": 0.64, "by_their_mass_alone": 0.14, "by_their_bonds_alone": 0.3, "in_the_pure_crystal": 21}, "1.5 THz": {"by_the_defects": 8.3, "by_their_mass_alone": 0.92, "by_their_bonds_alone": 2.0, "in_the_pure_crystal": 47}, "2 THz": {"by_the_defects": 130, "by_their_mass_alone": 4.7, "by_their_bonds_alone": 12, "in_the_pure_crystal": 82}, "3 THz": {"by_the_defects": 100, "by_their_mass_alone": 57, "by_their_bonds_alone": 70, "in_the_pure_crystal": 160}, "4 THz": {"by_the_defects": 71, "by_their_mass_alone": 50, "by_their_bonds_alone": 75, "in_the_pure_crystal": 280}, "6 THz": {"by_the_defects": 65, "by_their_mass_alone": 24, "by_their_bonds_alone": 52, "in_the_pure_crystal": 380}}}, "lowest_resonance": {"frequency_THz": 2.0}, "the_guest's_neighbours": [{"to": "3 O", "distance_Å": 2.16, "stretching_constant_eV_per_Å2": 9.3}, {"to": "1 O", "distance_Å": 2.28, "stretching_constant_eV_per_Å2": 4.7}, {"to": "2 O", "distance_Å": 2.31, "stretching_constant_eV_per_Å2": 3.6}], "Ga's_neighbours_in_the_pure_crystal": [{"to": "2 O", "distance_Å": 1.94, "stretching_constant_eV_per_Å2": 5.8}, {"to": "1 O", "distance_Å": 1.94, "stretching_constant_eV_per_Å2": 5.4}, {"to": "1 O", "distance_Å": 2.01, "stretching_constant_eV_per_Å2": 3.1}, {"to": "2 O", "distance_Å": 2.08, "stretching_constant_eV_per_Å2": 0.8}], "principal_stiffnesses_against_moving_that_atom_alone_eV_per_Å2": {"Gd": [14.5, 19.9, 24.3], "Ga in the pure crystal": [13.3, 17.4, 19.4]}}, "PBEsol": {"mean_conductivity_at_300_K_W_per_m_K": {"pure": 17.2, "1e17 per cm³": 17.2, "1e18 per cm³": 17.1, "1e19 per cm³": 16.2, "1e20 per cm³": 12.6, "1e21 per cm³": 6.84}, "defects_per_cm3_that_lower_it_by": {"a tenth": 2e+19, "half": 4.8e+20}, "with_1e20_defects_per_cm3": {"fall_at_300_K_percent": 27, "added_thermal_resistivity_at_300_K_m_K_per_kW": 21, "conductivity_at_300_K_with_part_of_the_scattering_W_per_m_K": {"the change of mass alone": 15.5, "the change of the bonds alone": 13.8}, "other_conductivities_W_per_m_K": {"along a, at 300 K": {"pure": 12.5, "with_defects": 9.16}, "along b, at 300 K": {"pure": 22.4, "with_defects": 16.7}, "across a and b, at 300 K": {"pure": 16.8, "with_defects": 11.9}, "at 200 K": {"pure": 29.1, "with_defects": 18.5}, "at 400 K": {"pure": 12.3, "with_defects": 9.67}, "at 600 K": {"pure": 7.93, "with_defects": 6.7}, "with boundaries that limit free paths to 20 nm, at 300 K": {"pure": 5.83, "with_defects": 4.95}, "with boundaries that limit free paths to 100 nm, at 300 K": {"pure": 9.48, "with_defects": 7.16}, "with boundaries that limit free paths to 1000 nm, at 300 K": {"pure": 13.8, "with_defects": 9.68}}, "below_which_half_of_the_heat_is_carried_by_relaxation_times_at_300_K": {"frequency_THz": {"pure": 2.2}, "free_path_nm": {"pure": 72}}, "mean_scattering_rates_of_phonons_at_300_K_per_ns": {"1 THz": {"by_the_defects": 1.3, "by_their_mass_alone": 0.17, "by_their_bonds_alone": 0.64, "in_the_pure_crystal": 18}, "1.5 THz": {"by_the_defects": 25, "by_their_mass_alone": 1.1, "by_their_bonds_alone": 4.9, "in_the_pure_crystal": 40}, "2 THz": {"by_the_defects": 130, "by_their_mass_alone": 6.0, "by_their_bonds_alone": 43, "in_the_pure_crystal": 70}, "3 THz": {"by_the_defects": 100, "by_their_mass_alone": 54, "by_their_bonds_alone": 77, "in_the_pure_crystal": 140}, "4 THz": {"by_the_defects": 60, "by_their_mass_alone": 45, "by_their_bonds_alone": 64, "in_the_pure_crystal": 230}, "6 THz": {"by_the_defects": 63, "by_their_mass_alone": 19, "by_their_bonds_alone": 53, "in_the_pure_crystal": 350}}}, "lowest_resonance": {"frequency_THz": 1.8}, "the_guest's_neighbours": [{"to": "3 O", "distance_Å": 2.16, "stretching_constant_eV_per_Å2": 9.3}, {"to": "1 O", "distance_Å": 2.29, "stretching_constant_eV_per_Å2": 4.7}, {"to": "2 O", "distance_Å": 2.32, "stretching_constant_eV_per_Å2": 3.5}], "Ga's_neighbours_in_the_pure_crystal": [{"to": "3 O", "distance_Å": 1.95, "stretching_constant_eV_per_Å2": 5.7}, {"to": "1 O", "distance_Å": 2.02, "stretching_constant_eV_per_Å2": 3.2}, {"to": "2 O", "distance_Å": 2.08, "stretching_constant_eV_per_Å2": 1.2}], "principal_stiffnesses_against_moving_that_atom_alone_eV_per_Å2": {"Gd": [14.0, 19.2, 23.4], "Ga in the pure crystal": [12.6, 16.7, 18.4]}}}, "agreement": "At 300 K, 1e20 of these defects per cm³ lower the mean conductivity by 27% in r²SCAN, 23% in HSE06 and 27% in PBEsol. So the methods agree closely on the added resistivity, whose largest value is 1.15 times the smallest. Beside that of the Ga that it replaces, the guest's mean stiffness is 13% higher in r²SCAN, 17% higher in HSE06 and 19% higher in PBEsol. In every method the change of the bonds alone scatters more than that of mass. The lowest resonance is at 1.9 THz in r²SCAN, 2.0 THz in HSE06 and 1.8 THz in PBEsol.", "structure": {"host": {"cell_in_Å": {"r²SCAN": {"a": 12.276, "b": 3.047, "c": 5.822, "β": 103.8}, "HSE06": {"a": 12.285, "b": 3.042, "c": 5.807, "β": 103.736}, "PBEsol": {"a": 12.273, "b": 3.049, "c": 5.811, "β": 103.733}}, "sites_in_r²SCAN": [["Ga", "4i", 0.0907, 0.0, 0.295], ["Ga", "4i", 0.3412, 0.0, 0.1853], ["O", "4i", 0.1647, 0.0, 0.6094], ["O", "4i", 0.1733, 0.0, 0.0629], ["O", "4i", 0.4963, 0.0, 0.7561]], "starting_structure": "a measured one from the Crystallography Open Database"}, "the_guest's_place_in_r²SCAN_as_fractions_of_the_cell": [0.349, 0.0, 0.221], "nearby_atoms_in_r²SCAN_in_Å_from_the_guest_with_x_along_a_and_y_in_the_plane_of_a_and_b": [["Gd", 0.0, 0.0, 0.0], ["O", 2.16, 0.0, 0.17], ["O", -0.5, -1.8, 1.1], ["O", -0.5, 1.8, 1.1], ["O", -2.08, 0.0, -0.96], ["O", 0.11, -1.65, -1.65], ["O", 0.11, 1.65, -1.65], ["O", 1.04, 0.0, 2.87], ["Ga", -0.03, 3.12, -0.21], ["Ga", -0.03, -3.12, -0.21], ["Ga", 0.08, -1.6, 2.83], ["Ga", 0.08, 1.6, 2.83], ["Ga", -1.79, -1.54, -2.31], ["Ga", -1.79, 1.54, -2.31], ["Ga", -3.35, 0.0, 0.4]]}, "notes": {"on all the methods": ["These values are for this defect alone, spread at random, with no clusters or precipitates. The higher concentrations may be far more than the crystal can dissolve.", "The 4f electrons of Gd are held in the core, as many as Gd³⁺ has.", "Spin–orbit coupling is left out.", "In r²SCAN, the added resistivity at 1e20 per cm³ changes by 3.6% without the finest mesh of wavevectors, by relaxation times, and by 3.7% if the second neighbours' own force constants come from the strain alone.", "One of the pure crystal's shear moduli can be found from its long waves in two ways, which elasticity requires to agree. As speeds of sound, they differ by 8% in r²SCAN, probably from errors in the supercell's most distant force constants. ", "The pure crystal's own force constants and scattering rates were calculated once beforehand, in 1,291 core-hours, which the runs below leave out."]}, "run_times": ["r²SCAN relaxation in VASP, 2 runs (90 atoms): 610 to 1,590 s each on 16 vCPUs (AMD EPYC).", "r²SCAN force constants in VASP, 6 runs (90 atoms): 1,125 to 2,092 s each on 16 vCPUs (AMD EPYC, Intel Xeon).", "the change in the force constants, and the supercell's stability, 4 runs: 1 to 3 s each on 4 vCPUs (AMD EPYC, Intel Xeon).", "r²SCAN relaxation in VASP, 2 runs (160 atoms): 830 to 1,686 s each on 32 vCPUs (AMD EPYC).", "r²SCAN force constants in VASP, 5 runs (160 atoms): 1,608 to 2,511 s each on 32 vCPUs (AMD EPYC, Intel Xeon).", "the T-matrix, and the Boltzmann equation in phono3py, 3 runs: 168 to 186 s each on 16 vCPUs (AMD EPYC, Intel Xeon).", "the scattering's phase shifts, for any resonances, 3 runs: 76 to 94 s each on 16 vCPUs (AMD EPYC).", "HSE06 relaxation in VASP (90 atoms): 2,195 s on 32 vCPUs (AMD EPYC).", "HSE06 force constants in VASP, 5 runs (90 atoms): 2,542 to 5,066 s each on 32 vCPUs (AMD EPYC, Intel Xeon).", "PBEsol relaxation in VASP (90 atoms): 460 s on 16 vCPUs (Intel Xeon).", "PBEsol force constants in VASP (90 atoms): 2,104 s on 16 vCPUs (Intel Xeon)."]}